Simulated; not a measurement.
{"formula": "La0.5Sc0.5VO4", "space_group": "I4_1/amd", "property": "random alloy", "of": {"alloy": "La1-xScxVO4", "x": 0.5}, "method": {"name": "r²SCAN on a special quasirandom cell of 96 atoms, at 0 K and without the entropy of mixing; the gap is HSE06's without spin–orbit coupling, self-consistent on one k-point, plus what a dense mesh adds in the end members, and with degenerate band edges averaged", "program": "The DFT code, and icet 4.0 for the arrangement", "known_error": "In our tests on 35 oxides of early transition metals to which it gave over 4 eV, HSE06's gap was always wider than the measured one, mostly an edge of absorption, by 1.0 eV on average; in 15 alloys, mostly of tetrahedral semiconductors, its bowing was 0.2 eV off on average."}, "notes": ["In our tests two codes' mixing energies differed by up to 1.3 meV per atom, which here would be 0.03 eV in the interaction parameter.", "The distances are means over each shared site's 8 nearest atoms.", "Our list of phases has no other structure of this formula, so none was compared."], "values": {"band_gap_eV": 4.25, "band_gap_with_spin_orbit_eV": 4.25, "gap_type": "direct", "valence_top_at": "Γ", "conduction_bottom_at": "Γ", "bowing_at_this_x_eV": 0.53, "end_members_gaps_in_this_structure_eV": {"LaVO4": 4.58, "ScVO4": 4.16}, "mixing_energy_meV_per_atom": 38.2, "interaction_parameter_eV_per_shared_site": 0.918, "formation_energy_eV_per_atom": -3.174, "density_g_per_cm3": 4.25, "volume_Å3_per_atom": 13.47, "volume_above_vegards_law_percent": 0.7, "mean_nearest_neighbour_distances_Å": {"La–O": 2.48, "Sc–O": 2.31}}, "structure": {"origin_choice": 2, "cell": {"a": 7.137, "c": 6.349}, "sites": [[{"La": 0.5, "Sc": 0.5}, "4a", 0, 0.75, 0.125], ["V", "4b", 0, 0.25, 0.375], ["O", "16h", 0, 0.0655, 0.2043]], "relaxed_in": "r²SCAN", "starting_structure": "one between the relaxed LaVO4 and ScVO4, both begun in the structure of LaVO4, which is a calculated one from the Materials Project"}, "ground_state": {"method": "r²SCAN", "program": "dft", "energy_above_hull_meV_per_atom": 38}, "notes_on_the_results": {"notes": ["The structure is the supercell's average, in LaVO4's symmetry, and the atoms lie up to 0.44 Å from its sites. A learned potential took the relaxation's first steps, and DFT finished it.", "The formation energy is relative to double hcp La, hcp Sc (ferromagnetic in r²SCAN, unlike the real metal; the moments lower it by about 40 meV per atom), bcc V and O₂ molecules.", "The LaVO₄ on the hull lies 10 meV per atom below a measured form, which is in space group P2_1/c (COD 2300278)."]}, "run_times": {"this_property": ["r²SCAN single point, 6 runs (12 atoms): from 4 s (6×6×6 k-mesh) to 8 s (4×4×4 k-mesh) on 4 vCPUs (AMD EPYC), summing to 38 s.", "r²SCAN relaxation, 2 runs (12 atoms, 6 steps): 5 s (45 k-points) and 10 s (4×4×4 k-mesh) on 4 vCPUs (AMD EPYC).", "r²SCAN relaxation (96 atoms, 2×2×2 k-mesh, 5 steps): 81 s on 16 vCPUs (AMD EPYC).", "r²SCAN single point with band energies, 6 runs (12 atoms): from 5 s (45 k-points, bands at 22 k-points) to 9 s (4×4×4 k-mesh, bands at 50 k-points) on 4 vCPUs (AMD EPYC), summing to 38 s.", "r²SCAN single point with band energies (96 atoms, 1 k-point, bands at 2 k-points): 16 s on 16 vCPUs (AMD EPYC).", "The learned potential PET-OMat, first guess at the structure, which DFT may not use (12 atoms): 11 s on 4 vCPUs (AMD EPYC).", "The learned potential PET-MAD, relaxations of the shaken end members, with the choice of their supercell (96 atoms): 47 s on 4 vCPUs (Intel Xeon).", "HSE06 single point with band energies, 4 runs (12 atoms, bands at 2 k-points): from 11 s (3×3×3 k-mesh) to 19 s (2×2×2 k-mesh) on 16 vCPUs (AMD EPYC), summing to 63 s.", "icet and the learned potential PET-MAD, search for a special quasirandom structure, and its relaxation to start DFT from (96 atoms): 99 s on 4 vCPUs (Intel Xeon).", "r²SCAN+SOC single point with band energies, 2 runs (12 atoms, 2×2×2 k-mesh, bands at 2 k-points): 7 to 12 s each on 4 vCPUs (AMD EPYC).", "HSE06 single point with unfolded bands (96 atoms, 1 k-point, bands at 2 k-points): 11 min on 16 vCPUs (AMD EPYC).", "Together these used 4.0 vCPU-hours.", "Its runs, timed or not, include those on its pure end members."]}}